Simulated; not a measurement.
{"formula": "SiSe2", "space_group": "P2_1/c", "property": "point defect", "of": {"defect": "F on Se's site", "site": ["Se", "4e", 0.281, 0.0347, 0.6219]}, "method": {"name": "DD-RSH-CAM supercell at one k-point, with the atoms held where r²SCAN+rVV10 left them after a search in PBEsol, and corrected for its size", "program": "VASP 6.6.1, with our DFT code for the band gap and the permittivities, and pydefect 0.10.1 for the correction", "known_error": "Seventeen donors' levels were 0.19 eV from measured ones on average, but the six deeper than 0.1 eV were 0.4 off and the worst 1.7."}, "notes": ["Only the nearest neighbours are listed, so longer bonds may be left out.", "The remaining notes are on the crystal's structure and ground state.", "A crystal with this formula and space group has been made, but this one began from another, predicted structure, and needn't have the same arrangement of atoms.", "The gap in r²SCAN+rVV10 is typically 20 to 30% too narrow, by our tests."], "caution": "Some of these results are doubtful; see the notes after them.", "structure": {"cell": {"a": 6.877, "b": 16.45, "c": 11.982, "beta": 90.69}, "sites": [["Si", "4e", 0.1616, 0.1543, 0.2789], ["Si", "4e", 0.1658, 0.5034, 0.2927], ["Si", "4e", 0.3355, 0.1507, 0.7227], ["Si", "4e", 0.336, 0.693, 0.2247], ["Se", "4e", 0.0888, 0.6707, 0.0996], ["Se", "4e", 0.1617, 0.0274, 0.2011], ["Se", "4e", 0.161, 0.2467, 0.1384], ["Se", "4e", 0.2236, 0.1119, 0.8938], ["Se", "4e", 0.281, 0.0347, 0.6219], ["Se", "4e", 0.3324, 0.6092, 0.3757], ["Se", "4e", 0.3379, 0.676, 0.7879], ["Se", "4e", 0.4177, 0.171, 0.3986]], "relaxed_in": "r²SCAN+rVV10", "starting_structure": "a guess, made by putting other elements into another crystal's structure, and relaxing or resizing it with learned potentials"}, "values": {"host_band_gap_eV": 3.77, "stable_charges": [1, -1], "transition_levels": [{"charges": "+1/-1", "above_valence_band_eV": 2.43, "below_conduction_band_eV": 1.34}]}, "ground_state": {"method": "r²SCAN+rVV10", "program": "our DFT code", "energy_above_hull_meV_per_atom": 0, "magnetic_order": "none"}, "notes_on_the_results": {"notes": ["Charges from +1 to −1 were calculated, in a supercell of 96 atoms whose images lie 13.7 Å apart. There, at one mean-value k-point, away from Γ, VASP relaxed 13 defect structures with PBEsol, and then, with r²SCAN+rVV10, the best at each charge that the defect held. A relaxation stops, often at its first step in the second functional, once it is predicted to gain under 4 meV more in the first or 8 meV in the second, and that gain is counted. One that runs out of steps may have up to 50 meV left. The size correction (after Kumagai and Oba) uses a static permittivity of 4.4 to 8.0 by axis. Of three sites it is on the one that is lowest at a charge of +1, by 0.50 and 0.70 eV in PBEsol. Its other charges were started only there, and on another site its levels may differ. Of the eight sites that Se has, only three were calculated.", "VASP then ran DD-RSH-CAM on three of the defect's structures and on the perfect cell, with the atoms held. Those are the states that were stable in r²SCAN or might become so, and the hybrid hasn't tested any other charge. The valence-band top is the perfect cell's highest level, moved by r²SCAN's step from its k-point to the true top, and the gap of 3.8 eV is DD-RSH-CAM's by our DFT code. DD-RSH-CAM's share of exact exchange falls from 100% at short range to 20% at long range, which is the inverse of the crystal's electronic permittivity, and is half way between at 0.4 Å.", "As the Fermi level rises through the gap, the defect's charge goes from +1 to −1. (+1/−1) lies 2.43 eV above the valence-band top and 1.34 eV below the conduction-band bottom. It takes more than one electron at once (negative U), and there the charge 0 lies 0.19 eV higher.", "Counting from the valence-band top, the study from r²SCAN+rVV10's energies, in HSE06's gap of 3.1 eV, has (+1/−1) at 1.85 eV. That puts (+1/−1) 1.23 eV below HSE06's conduction-band bottom.", "At a charge of +1, it has 1 Si at 1.62 Å, where Se had 2 Si at 2.29 Å (of which 1 Si is now 2.98 Å away), and lies 0.7 Å off the site, and one Si atom has moved 1.0 Å away from the defect's site. At a charge of −1, it has 1 Si at 1.63 Å, where Se had 2 Si at 2.29 Å (of which 1 Si is now 3.36 Å away), and lies 1.0 Å off the site, and one Si atom has moved 1.0 Å towards the defect's site.", "At a charge of +1, DD-RSH-CAM leaves a force of 1.3 eV/Å, net of any in the perfect cell, on an atom, so that state might gain up to some tenths of an eV by relaxing."]}, "run_times": {"this_property": ["Our DFT code, r²SCAN DFPT permittivity and Born charges with their ground state (48 atoms, 12 k-points, 24-point k-mesh for the density and further k-points of its own for the field's response): 9.1 min on 16 vCPUs (Intel Xeon).", "Our DFT code, RPA@r²SCAN dielectric matrix at one q-point with its ground state (48 atoms, 2 k-points, 5,654 empty bands, 100 eV screening cutoff): 27 min on 16 vCPUs (Intel Xeon).", "Our DFT code, DD-RSH-CAM single point (48 atoms, 4 k-points): 9.2 min on 32 vCPUs (Intel Xeon).", "Our DFT code, DD-RSH-CAM's screened stand-in single point with band energies (48 atoms, 4 k-points, bands at 1 k-point): 7.9 min on 32 vCPUs (Intel Xeon).", "Our DFT code, r²SCAN single point, 2 runs (48 atoms): 16 s (8 k-points) and 29 s (36 k-points) on 16 vCPUs (AMD EPYC).", "Our DFT code, r²SCAN single point with band energies, 3 runs (48 atoms): from 18 s (20 k-points, bands at 4 k-points) to 36 s (8 k-points, bands at 28 k-points) on 16 vCPUs (AMD EPYC), summing to 75 s.", "Our DFT code, HSE06 single point with band energies (48 atoms, 4 k-points, bands at 1 k-point): 6.7 min on 32 vCPUs (Intel Xeon).", "Our DFT code, r²SCAN DFPT Γ-point phonons, permittivity and Born charges with their ground state (48 atoms, 12 k-points, 24-point k-mesh for the density and further k-points of its own for the field's response): 7.5 min on 16 vCPUs (AMD EPYC).", "pydefect, finite-size charge corrections, 14 runs: 2 to 3 s each on 4 vCPUs, summing to 29 s.", "Its runs, timed or not, include those on the perfect crystal, and the semilocal search for the defect's structures."]}}